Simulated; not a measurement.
{"formula": "Mg5PdAg4", "space_group": "P4/mmm", "property": "plasma frequency and Fermi velocity", "method": {"name": "r²SCAN", "program": "The DFT code and BoltzTraP2 26.3.1", "known_error": "In our tests on 28 metals, its plasma frequencies missed the measured ones by 13% in the median and were mostly too high, most of all in the magnets Fe and FeSn, at 1.7 and 2.6 times the measured."}, "notes": ["BoltzTraP2 interpolated the bands from 5046 irreducible k-points. The sums over the Fermi surface are at 300 K, without spin–orbit coupling. The plasma frequency is Drude's, unscreened. All electrons are taken to have one mean free path λ, which isn't calculated. Correlations that make electrons heavier are left out."], "structure": {"cell": {"a": 3.237, "c": 16.768}, "sites": [["Mg", "1a", 0, 0, 0], ["Mg", "2g", 0, 0, 0.2045], ["Mg", "2g", 0, 0, 0.4095], ["Pd", "1d", 0.5, 0.5, 0.5], ["Ag", "2h", 0.5, 0.5, 0.1018], ["Ag", "2h", 0.5, 0.5, 0.3069]], "relaxed_in": "r²SCAN", "starting_structure": "a calculated one from the Alexandria database"}, "values": {"plasma_frequency_eV": 7.83, "rms_fermi_velocity_1e5_m_per_s": 11.8, "resistivity_times_mean_free_path_1e-16_ohm_m2": 9.77, "lowest_plasma_frequency_eV": 7.56, "highest_plasma_frequency_eV": 7.96, "resistivity_times_mean_free_path_along_best_axis_1e-16_ohm_m2": 9.25, "resistivity_times_mean_free_path_along_worst_axis_1e-16_ohm_m2": 11.0}, "ground_state": {"method": "r²SCAN", "program": "dft", "energy_above_hull_meV_per_atom": 1, "magnetic_order": "none"}, "notes_on_the_results": {"notes": ["The plasma frequency is 7.96 eV in the ab plane and 7.56 along c, with a root mean square of 7.83. On their own k-mesh, these sums have 0.30 states per eV and atom at the Fermi level.", "The resistivity times λ is 9.25 × 10⁻¹⁶ Ω m² in the ab plane and 11.0 along c, with a harmonic mean of 9.77."]}, "run_times": {"this_property": ["r²SCAN single point with band energies (10 atoms, 288 k-points, bands at 56 k-points): 23 s on 4 vCPUs (AMD EPYC).", "r²SCAN single point with band energies, 15 runs (10 atoms, 288 k-points): from 7 s (bands at 128 k-points) to 25 s (bands at 1,009 k-points) on 16 vCPUs (AMD EPYC), summing to 4.5 min.", "BoltzTraP2, band interpolation and Boltzmann transport, 5 runs (10 atoms, 8 bands): from 12 s (128 irreducible k-points) to 47 s (1,965 irreducible k-points) on 4 vCPUs (AMD EPYC), summing to 1.7 min.", "BoltzTraP2, band interpolation and Boltzmann transport (10 atoms, 8 bands, 5,046 irreducible k-points): 2.8 min on 32 vCPUs (AMD EPYC).", "Together these used 2.8 vCPU-hours."]}}